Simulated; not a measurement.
{"what": "Modifying a surface, as before an etch: H replaced by Br, on diamond(111), with one H on each top C atom", "coverage": "12 exchanges in the cell, which is 13.7 per nm², or 3/4 for each (1×1) cell of the unreconstructed face", "series": "The coverage changes, through 1, 4, 8, 12 and 16 in the cell.", "method": "Plane-wave PAW DFT in our DFT code, with a smooth cutoff centred on 570 eV, a Γ-centred 3×3 mesh, a dipole correction, and Gaussian smearing of 0.02 eV, extrapolated to zero. Slabs and gases were relaxed in r²SCAN+rVV10. RPBE, rev-vdW-DF2 and HSE06 are single points on the r²SCAN+rVV10 structures and lattice, and of those only rev-vdW-DF2 has dispersion. The cell keeps the untreated lattice, so a modified layer can be strained. Energies have no zero-point, thermal or spin–orbit terms, and none is a barrier. Each slab's energy had a search for lower electronic states, spin-polarised ones included (a lighter one in HSE06). Each gas is the lowest of a few shapes, in each functional's own lowest spin, which needn't be the measured ground state.", "starting_surface": "C₉₆H₃₂, over 87.7 Å². The slab was cut from the bulk crystal, with 3 bilayers and an H-capped back. The lowest bilayer and its H are held.", "search": "Basin hopping with short anneals, on the learned potentials PET-MAD-XS and PET-MAD-S (1.6), which have no spin, tried 15,792 structures, with the added atoms on the surface, in its bonds and beneath it. From the lowest, 400 more were tried on another learned potential. In at least one round the lowest there didn't count, as part of its layer had come off or stood too high. The lowest structures at a lower coverage (repeated at other sites) and with other added elements were also tried here, first on a learned potential. The surface's own atoms could move, but none was added or lost beyond the exchange, which fixes only the net composition. A structure didn't count if a molecule had come off (but for a hydride that hydrogen bonds hold), if two like added atoms had bonded, if one lay among the held atoms, or if it stood over 6 Å above the starting top. DFT calculated 20 of them and relaxed 10, with PET-MAD-S choosing the optimiser's steps. The lowest in this cell needn't be the real surface's form, nor one that it can reach.", "known_errors": "This kind's check against measurements passed for structures, and missed for energies and levels. In r²SCAN+rVV10, 25 bond lengths of adatoms on metals, Si and Ge were off by a mean 1.3% (0.03 Å), and the commonest site was right in all 30 layers, though for I on Ni(100) the lowest structure was a rebuilt one, and not the measured overlayer. It overbound H, O, Cl and I on metals by a mean 12% of the bond to the free atom (0.41 eV in 14 cases, against a mark of 8%), and by 28% in the four with a halogen. On those 14, rev-vdW-DF2 erred by 12% and RPBE by 5%. They take the lowest calculated coverage, which can be below the measured one. In r²SCAN+rVV10, eight changes of a work function, ionisation energy or electron affinity were off by a mean 38% (0.51 eV, against a mark of 25%), and 11 of 12 measured signs were right. The largest error was 87% (2.6 eV), for O on diamond, where the search found a rebuilt layer that the real surface needn't have. No binding energy was checked on a semiconductor. Against nine measured enthalpies of reactions among main-group gases, the bare electronic energies were off by a mean 2% (0.16 eV) in r²SCAN+rVV10, 8% in RPBE, 5% in rev-vdW-DF2 and 2% in HSE06. Against four of tungsten's fluorides, which also lack spin–orbit coupling, r²SCAN+rVV10 overbound by a mean 7% (0.9 eV). Removal energies haven't been checked against measurements, and aren't etch rates. They can jump by several eV between coverages, with how well the hole heals. Of about 1,600 whose remaining atoms another calculation also reached, a fifth were over 10% lower with the rest in its lowest known form. RPBE's removal energies can be far below the others'. In one test each on Si, TiN and HfO₂, relaxing the slabs in RPBE at its own volume raised them by 1, 5 and 19% (up to 0.65 eV), which closed under a fifth of that difference. A second search, twice as hard and from another seed, ended over 0.05 eV a cell above or below the first in 3 of 78 plain overlayers, and in 33 of 76 rebuilt layers. Those 33 differed by a median 3% of the mean reaction energy (0.04 eV), and four by over 10%. On the same structures and one k-point, VASP differed from our DFT code by a mean 0.7% in both 173 reaction energies (0.01 eV) and 100 removal energies (0.03 eV). Lower structures can still have been missed. A rebuilt layer's shift of levels depends on the structure that its search ended in, which all the methods share. In 76 such layers a second search moved it by a mean 22% (0.24 eV) in r²SCAN+rVV10, and by up to 2 eV, with a change of sign. It moved 78 plain overlayers' shifts by a mean 4%, and seven of those by 0.05 to 0.5 eV.", "lowest_structure_in_r²SCAN+rVV10": "Back bonds broken in the cell, besides those of the atoms that were exchanged: 40. Added atoms that lie beneath a neighbour: 1. Atoms other than H, N, O, S and halogens that lie over 1.2 Å from the starting places that they best match: 24 C (up to 5.3 Å; 16 lifted by over 1.5 Å, and at most 4.7). With so many moved, another matching of the atoms could give far fewer broken and new bonds. New bonds among the surface's own atoms: 28 C–C. Formed, and still on the surface: 2 HBr.", "reaction_energies_eV (negative is downhill)": [{"reaction": "H(surface) + HBr(g) → Br(surface) + H₂(g)", "mean_from_the_starting_surface": {"r²SCAN+rVV10": 2.18, "RPBE": 2.18, "rev-vdW-DF2": 2.14, "HSE06": 2.56}, "methods_on_its_sign": "they agree", "mean_from_8_to_12_in_the_cell": {"r²SCAN+rVV10": 3.8, "RPBE": 2.89, "rev-vdW-DF2": 3.77, "HSE06": 4.14}}, {"reaction": "H(surface) + 1/2 Br₂(g) → Br(surface) + 1/2 H₂(g)", "mean_from_the_starting_surface": {"r²SCAN+rVV10": 1.66, "RPBE": 1.71, "rev-vdW-DF2": 1.7, "HSE06": 2.02}, "methods_on_its_sign": "they agree"}], "taking_off_an_atom": {"about": "The energy to take one atom of the surface into the gas, alone or with ligands from within 5 Å. PET-MAD-S ranked up to 12 unlike atoms that have enough within that reach, mostly with only their own and the nearest others, and DFT relaxed what the easiest of those left behind. That had no further search, so each value is an upper bound on its reaction's energy in this cell. A lone atom was taken from a modified site. Bonds and moves are net changes, since a like atom can drop into the hole. Only these products were tried.", "from_this_surface": [{"leaves_as": "CBr₂(g)", "its_unpaired_electrons_in_r²SCAN+rVV10": 0, "energy_eV": {"r²SCAN+rVV10": 6.73, "RPBE": 5.06, "rev-vdW-DF2": 6.31, "HSE06": 6.59}, "methods_on_the_sign": "they agree", "bonds_cut": {"C–C": 2}, "its_ligands": "It had 2 of its 2 ligands already.", "atoms_tried": 9, "largest_move_of_the_rest_Å": 4.02}], "from_the_starting_surface": [{"leaves_as": "CH(g)", "its_unpaired_electrons_in_r²SCAN+rVV10": 1, "energy_eV": {"r²SCAN+rVV10": 11.48, "RPBE": 10.68, "rev-vdW-DF2": 11.51, "HSE06": 11.79}, "methods_on_the_sign": "they agree", "bonds_cut": {"C–C": 3}, "its_ligands": "It had 1 of its 1 ligand already. For this product no atom was tried with its neighbours' ligands, which could cost less.", "atoms_tried": 1, "largest_move_of_the_rest_Å": 0.11}], "gave_no_value": ["CBr₄"]}, "the_modified_layer": {"about": "All in r²SCAN+rVV10, as means over each group. For the surface's own atoms, two numbers are the values before and after the modification. Bonds are judged by distance. A back bond joins two of the starting surface's atoms, other than H and terminal groups, and counts as broken once it's 25% longer or another atom has gone into it. ICOHP (more negative for a stronger covalent bond, and not a bond energy) and the bond order ICOBI come from our DFT code's own, still provisional projection, and compare only between bonds of the same elements. Bader's charges are left out where their basins are in doubt. Löwdin's depend on the projection, and show only trends.", "added_atoms": [{"atoms": "9 Br, bonded to 1 C", "height_over_those_Å": 1.68, "Bader_charge_e": -0.06, "Löwdin_charge_e": 0.05, "Br–C": {"length_Å": 1.963, "range_Å": [1.89, 2.01], "ICOHP_eV": -6.56, "ICOBI": 0.94}}, {"atoms": "2 Br, bonded to 1 H", "height_over_those_Å": -0.53, "Bader_charge_e": -0.17, "Löwdin_charge_e": -0.15, "Br–H": {"length_Å": 1.433, "ICOHP_eV": -6.8, "ICOBI": 0.91}}, {"atoms": "1 Br, bonded to 1 C, with at least one of those over 0.6 Å above it", "height_over_those_Å": -0.7, "Bader_charge_e": -0.07, "Löwdin_charge_e": 0.01, "Br–C": {"length_Å": 2.015, "ICOHP_eV": -5.67, "ICOBI": 0.89}}], "lowest_and_highest_added_atom_over_the_starting_top_Å": [-1.28, 5.54], "mean_distance_to_the_nearest_like_added_atom_Å": {"Br": 3.31}, "the_surface's_atoms": [{"atoms": "5 C, bonded to 1 Br of the added atoms", "rise_Å": -0.01, "Bader_charge_e": [0.01, -0.01], "change_of_Löwdin_charge_e": 0.0, "back_bonds_an_atom": {"before": 4.0, "kept": 2.2, "broken": 1.8, "new": {"C": 0.8}}, "kept_back_bonds": {"to": "C", "length_Å": [1.541, 1.548], "ICOHP_eV": [-10.61, -10.67], "ICOBI": [0.946, 0.961]}}, {"atoms": "3 lifted C, bonded to 1 Br of the added atoms", "rise_Å": 4.58, "Bader_charge_e": [0.02, -0.05], "change_of_Löwdin_charge_e": 0.12, "size_of_the_Hirshfeld_moment_μB": [0, 0.1], "back_bonds_an_atom": {"before": 3.0, "kept": 1.3, "broken": 1.7, "new": {"C": 0.7}}, "kept_back_bonds": {"to": "C", "length_Å": [1.532, 1.425], "ICOHP_eV": [-10.78, -14.88], "ICOBI": [0.967, 1.262]}}, {"atoms": "1 lifted C, bonded to 2 Br of the added atoms", "rise_Å": 4.46, "Bader_charge_e": [0.02, 0.01], "change_of_Löwdin_charge_e": 0.15, "back_bonds_an_atom": {"before": 3.0, "kept": 1.0, "broken": 2.0, "new": {"C": 1.0}}, "kept_back_bonds": {"to": "C", "length_Å": [1.532, 1.512], "ICOHP_eV": [-10.79, -12.14], "ICOBI": [0.967, 1.034]}}], "broken_back_bonds_in_the_cell": 40, "held_by_hydrogen_bonds_alone": {"HBr": 2}, "the_cell's_net_and_summed_absolute_moments_μB": {"after": [2.0, 6.2]}}, "levels_eV": {"about": "The edges are the highest filled and lowest empty levels on the mesh, from the vacuum over the top face. The whole slab's are often states of its untreated back, so the upper half's take only levels with a third or more of their weight above about the starting slab's middle, and can jump by 1 eV or more as a level crosses that share. They are a thin slab's, which may be surface states, and aren't the bulk's ionisation energy or electron affinity.", "edges": {"r²SCAN+rVV10": {"before": {"whole_slab": [-3.81, -0.7], "upper_half": [-3.81, -0.7]}, "after": {"whole_slab": [-5.38, -4.39], "upper_half": [-5.38, -4.39]}}, "HSE06": {"before": {"whole_slab": [-4.24, -0.72], "upper_half": [-4.24, -0.72]}, "after": {"whole_slab": [-5.63, -4.23], "upper_half": [-5.63, -4.23]}}}, "rise_of_the_vacuum_level_over_the_held_atoms'_potential": {"r²SCAN+rVV10": 2.41, "RPBE": 2.32, "rev-vdW-DF2": 2.2, "HSE06": 2.5}}, "other_structures": {"others_that_r²SCAN+rVV10_relaxed_to_within_0.01_to_0.2_eV_a_cell": 0}, "structure": {"about": "Relaxed in r²SCAN+rVV10, in Cartesian Å, and without its 48 deepest atoms.", "cell": [[10.062, 0.0, 0.0], [-5.031, 8.714, 0.0], [0.0, 0.0, 26.0]], "added": ["Br 0.69 3.26 14.35", "Br -2.22 7.46 14.15", "Br 2.15 6.85 13.56", "Br -2.21 4.29 13.29", "Br 0.03 0.26 13.23", "Br 5.48 1.66 13.09", "Br 6.02 6.34 11.46", "Br 3.95 8.08 8.98", "Br 6.71 3.89 8.71", "Br -3.24 7.84 7.64", "Br 0.15 1.99 7.64", "Br -0.64 5.44 7.53"], "others": ["H 1.81 5.56 14.08", "H 4.64 0.63 13.64", "C 0.62 3.26 12.45", "C -0.96 5.22 12.22", "C 1.48 0.89 12.18", "C -2.42 7.31 12.16", "C 0.16 4.44 11.81", "C 1.37 2.26 11.77", "C -1.24 6.49 11.71", "C 2.44 0.02 11.67", "C -0.43 7.01 10.65", "C 0.87 4.85 10.64", "C 3.26 0.45 10.59", "C 2.06 2.65 10.58", "C 0.61 6.17 10.12", "C -0.74 8.29 10.07", "C 1.83 3.96 10.06", "C 3.00 1.74 10.01", "C 1.34 6.59 8.98", "C 5.03 0.01 8.92", "C 2.54 4.38 8.90", "C 3.74 2.16 8.86", "C 1.01 7.86 8.39", "C 2.28 5.67 8.38", "C 4.73 1.28 8.33", "C 3.48 3.46 8.32", "H 7.58 1.49 7.95", "H 5.07 5.82 7.95", "C 1.78 8.30 7.19", "C 3.17 7.65 7.18", "C 3.04 6.11 7.18", "C 5.56 1.75 7.17", "C 4.30 3.94 7.16", "C 5.70 3.29 7.13", "C 6.97 1.12 7.13", "C 4.45 5.47 7.13", "C 3.74 7.97 5.71", "C 1.29 8.00 5.71", "C 2.54 5.84 5.70", "C -3.73 7.98 5.70", "C 0.01 1.50 5.70", "C 5.07 1.47 5.69", "C 3.81 3.65 5.69", "C 6.24 3.60 5.67", "C 7.49 1.42 5.67", "C 4.97 5.78 5.67", "C -0.05 5.78 5.66", "C 2.53 1.46 5.57", "C -2.53 5.80 5.57", "C -1.25 7.99 5.57", "C -1.27 3.62 5.57", "C 1.27 3.64 5.57", "C 0.01 0.00 5.31", "C 1.25 6.53 5.26", "C 7.53 4.35 5.24", "C 5.04 0.00 5.23", "C 2.53 4.37 5.23", "C 3.78 2.19 5.23", "C 6.28 6.52 5.22", "C 8.78 2.18 5.22", "C 2.53 0.01 5.18", "C 1.27 2.19 5.17", "C -0.01 4.34 5.16", "C -1.28 6.54 5.16", "C 2.52 8.71 5.10", "C 3.77 6.54 5.10", "C 6.29 2.18 5.09", "C 5.03 4.36 5.09"]}, "run_times": ["r²SCAN+rVV10 relaxation of the starting surface in our DFT code, with other functionals' single points (128 atoms): 671 s on 16 vCPUs (AMD EPYC 9755).", "r²SCAN+rVV10 relaxations of a gas in our DFT code, with other functionals' single points, 5 runs (2 to 3 atoms): 29 to 1,543 s each on 8 vCPUs (AMD EPYC, AMD EPYC 9755).", "relaxations with the treatment undone, on the learned potential PET-MAD-S (1.6): 176 s on 16 vCPUs (AMD EPYC 9755).", "r²SCAN+rVV10 relaxations of the surfaces that products leave behind, in our DFT code, with other functionals' single points, 3 runs (123 to 126 atoms): 3,069 to 4,546 s each on 16 vCPUs (AMD EPYC 9755, Intel Xeon 6975P-C).", "HSE06 single points in our DFT code, from r²SCAN+rVV10's states, 2 runs (125 to 128 atoms): 67 to 75 s each on one H100.", "basin hopping on the learned potentials PET-MAD-XS and PET-MAD-S (1.6), 2 runs (128 atoms): 3,956 to 5,088 s each on 16 vCPUs (AMD EPYC).", "random changes to structures, with no calculation, 2 runs: 9 to 10 s each on 4 vCPUs (AMD EPYC).", "relaxations with a learned potential, and not DFT, 3 runs (128 atoms): 3 to 48 s each on one shared H100.", "r²SCAN+rVV10 relaxations of a coverage's candidates in our DFT code, with other functionals' single points (128 atoms): 6,763 s on 16 vCPUs (Intel Xeon 6975P-C)."]}